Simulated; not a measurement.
{"formula": "CsRb4F5", "space_group": "C2/m", "property": "Bader charges", "method": {"name": "r²SCAN, with Bader's analysis of the density", "program": "our DFT code", "known_error": "In our tests on over 100 crystals, our DFT code's and VASP's mean charges of an element differed by 0.01 e in the median, and by about 0.3 e at most, in perchlorates, where our DFT code's match a calculation with all the electrons."}, "notes": ["A Bader charge is not an oxidation state: in a salt it's usually smaller, and in an alloy it also counts how the atoms share the space.", "Our own script averages the atoms' charges, and gives any maximum of the density on a bond between two like atoms of a non-metal or metalloid to those atoms.", "The remaining notes are on the crystal's structure and ground state.", "The gap of a halide in r²SCAN is typically 25 to 35% too narrow, by our tests."], "values": {"mean_charges_e": {"Cs": 0.89, "Rb": 0.88, "F": -0.88}, "mean_basin_volumes_Å3": {"Cs": 34.8, "Rb": 26.6, "F": 18.3}}, "structure": {"cell": {"a": 13.393, "b": 4.039, "c": 9.899, "beta": 119.49}, "sites": [["Cs", "2a", 0, 0, 0], ["Rb", "4i", 0.2008, 0, 0.7958], ["Rb", "4i", 0.4012, 0, 0.5979], ["F", "2c", 0, 0, 0.5], ["F", "4i", 0.2034, 0, 0.3097], ["F", "4i", 0.3931, 0, 0.1068]], "relaxed_in": "r²SCAN", "starting_structure": "a calculated one from the Alexandria database"}, "ground_state": {"method": "r²SCAN", "program": "our DFT code", "energy_above_hull_meV_per_atom": 5, "magnetic_order": "none"}, "run_times": {"this_property": ["Our DFT code, r²SCAN single point with Bader charges (10 atoms, 189 k-points): 25 s on 4 vCPUs (Intel Xeon)."]}}